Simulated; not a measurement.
{"formula": "AuIrSe2", "space_group": "R-3m", "property": "Seebeck coefficient against doping and temperature", "of": {"carriers": "electrons"}, "method": {"name": "Boltzmann equation at a constant relaxation time, on HSE06's bands with spin–orbit coupling, as our own script fitted them to its levels and r²SCAN's", "program": "The DFT code and BoltzTraP2 26.3.1", "known_error": "In our tests on 16 doped crystals with gaps under 1 eV in r²SCAN, it missed 66 measured coefficients by 20 μV/K in the median, and nine in ten by under 70."}, "notes": ["BoltzTraP2 interpolated the bands from 429 k-points that symmetry leaves distinct, and misses further points near the edges by about 1 meV.", "Each mass is that of one parabolic band with as many electrons and the same conductivity or Seebeck coefficient.", "The values without an axis are for grains of all orientations side by side.", "While one sign of carrier conducts, the coefficient depends on how the relaxation time changes with energy, and not on its length. The second set of values has scattering in proportion to the density of states, which in doped crystals missed measurements by more, nearly always falling short, and sometimes had the wrong sign.", "Doping only moves the Fermi level in the static crystal's bands, which is crude at 10²¹ per cm³. Phonon drag and polarons are left out, and whether the crystal can be so doped or so heated isn't calculated."], "caution": "Some of these results are doubtful; see the notes after them.", "values": {"net_doping_per_cm3": [1e+18, 1e+19, 1e+20, 1e+21], "seebeck_coefficient_microvolt_per_K": {"300 K": [-516, -320, -141, -40], "600 K": [-610, -412, -222, -81], "900 K": [-668, -471, -277, -119]}, "seebeck_coefficient_with_scattering_by_density_of_states_microvolt_per_K": {"300 K": [-464, -270, -103, -15], "600 K": [-555, -358, -171, -32], "900 K": [-606, -409, -216, -56]}, "seebeck_coefficient_by_axis_microvolt_per_K": {"a": {"300 K": [-516, -320, -141, -40], "600 K": [-610, -412, -222, -83], "900 K": [-669, -472, -278, -121]}, "c": {"300 K": [-516, -320, -142, -39], "600 K": [-610, -412, -221, -79], "900 K": [-666, -469, -275, -114]}}, "conductivity_over_relaxation_time_1e18_per_ohm_m_s": {"300 K": [0.08, 0.8, 7.8, 69], "600 K": [0.077, 0.77, 7.6, 67], "900 K": [0.073, 0.73, 7.2, 65]}, "conductivity_over_relaxation_time_by_axis_1e18_per_ohm_m_s": {"a": {"300 K": [0.072, 0.72, 7.1, 62], "600 K": [0.069, 0.69, 6.8, 61], "900 K": [0.066, 0.66, 6.5, 59]}, "c": {"300 K": [0.095, 0.95, 9.3, 82], "600 K": [0.091, 0.91, 9.0, 80], "900 K": [0.087, 0.86, 8.5, 76]}}, "undoped_seebeck_coefficient_microvolt_per_K": {"900 K": -477}, "undoped_seebeck_coefficient_with_scattering_by_density_of_states_microvolt_per_K": {"900 K": -619}, "undoped_seebeck_coefficient_by_axis_microvolt_per_K": {"a": {"900 K": -605}, "c": {"900 K": -318}}, "undoped_conductivity_over_relaxation_time_1e18_per_ohm_m_s": {"900 K": 0.0037}, "undoped_conductivity_over_relaxation_time_by_axis_1e18_per_ohm_m_s": {"a": {"900 K": 0.0031}, "c": {"900 K": 0.005}}, "undoped_carriers_of_each_sign_per_cm3": {"900 K": 3.9e+16}, "fermi_level_above_the_conduction_band_bottom_eV": {"300 K": [-0.09, -0.03, 0.06, 0.28], "600 K": [-0.24, -0.12, 0.02, 0.26], "900 K": [-0.41, -0.23, -0.04, 0.24]}, "conductivity_mass_in_electron_masses": {"300 K": [0.35, 0.35, 0.36, 0.41], "600 K": [0.37, 0.37, 0.37, 0.42], "900 K": [0.39, 0.39, 0.39, 0.43]}, "seebeck_mass_in_electron_masses": {"300 K": [1.2, 1.2, 1.2, 1.3], "600 K": [1.2, 1.2, 1.2, 1.4], "900 K": [1.3, 1.3, 1.3, 1.5]}, "highest_power_factor_over_relaxation_time_1e10_W_per_m_K2_s": {"300 K": 16, "600 K": 45, "900 K": 91}, "doping_at_that_power_factor_per_cm3": {"300 K": 1e+20, "600 K": 4e+20, "900 K": 1e+21}, "seebeck_coefficient_at_that_power_factor_microvolt_per_K": {"300 K": -134, "600 K": -123, "900 K": -119}, "gap_of_these_bands_eV": 1.4}, "structure": {"cell": {"a": 3.751, "c": 21.899}, "sites": [["Au", "3a", 0, 0, 0], ["Ir", "3b", 0, 0, 0.5], ["Se", "6c", 0, 0, 0.1107]], "relaxed_in": "r²SCAN", "starting_structure": "a calculated one from the Alexandria database"}, "ground_state": {"method": "r²SCAN", "program": "dft", "energy_above_hull_meV_per_atom": 36, "magnetic_order": "none"}, "notes_on_the_results": {"notes": ["The bands are r²SCAN's, corrected by a fit to HSE06's own levels at 58 k-points. Near the edges the fit misses a point that is left out of it by about 2 meV, on average.", "The bands have a gap of 1.40 eV, against a gap of 0.79 eV in r²SCAN with spin–orbit coupling.", "Within 0.3 eV of their bottom, the conduction bands have minima at a point near k = (0, 0.32, 0.85) (6 valleys). Here k is in the reciprocal axes of the conventional cell. Valleys with a barrier of under 15 meV between them count as one.", "The undoped values hang on the gap, and the coefficient above all on the assumption that electrons and holes have the same relaxation time. At 900 K they hold only for a perfect crystal, since a real one's defects can outnumber so few carriers. At 300 and 600 K the gap is too wide for the sums to give them.", "The highest power factor is sought among the dopings of 10¹⁷ to 10²¹ per cm³ that give the coefficient the carriers' own sign, and leave the Fermi level within 0.5 eV of the gap. At 900 K it is still rising at one of those limits.", "The remaining notes are on the crystal's structure and ground state.", "At its size, the gap in r²SCAN is typically 20 to 40% too narrow, by our tests, and can be under half the real one."]}, "run_times": {"this_property": ["r²SCAN+SOC single point with band energies, 4 runs (4 atoms, 256 k-points): from 10 s (bands at 10 k-points) to 21 s (bands at 25 k-points) on 4 vCPUs (Intel Xeon), summing to 63 s.", "r²SCAN+SOC single point with band energies, 3 runs (4 atoms, 256 k-points): from 26 s (bands at 184 k-points) to 29 s (bands at 130 k-points) on 16 vCPUs (Intel Xeon), summing to 82 s.", "Gaussian-process model of a hybrid's correction to the bands, 3 runs: 1 to 2 s each on 4 vCPUs (AMD EPYC), summing to 5 s.", "HSE06+SOC single point with band energies, 2 runs (4 atoms, 50 k-points, light settings): 29 s (bands at 20 k-points) and 30 s (bands at 28 k-points) on 16 vCPUs (AMD EPYC).", "BoltzTraP2, band interpolation and Boltzmann transport (4 atoms, 4 bands, 429 irreducible k-points): 6 s on 4 vCPUs (AMD EPYC).", "BoltzTraP2, band interpolation and search for valleys (4 atoms, 4 bands, 429 irreducible k-points): 4 s on 4 vCPUs (AMD EPYC).", "Together these used 43 vCPU-minutes."]}}